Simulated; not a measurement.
{"material": "amorphous C₅₃Si₃₁O₁₀H₆ at 2.655 g/cm³", "nominal_atomic_percent": {"C": 53.0, "H": 6.0, "O": 10.0, "Si": 31.0}, "how_its_cells_were_made": "Learned potentials (NEPs) cooled 6 melts of about 103 atoms (starting temperature 3800 to 4000 K) at 8.8 to 550 K/ps, at the stated density. Of several coolings of each, the amorphous one of lowest energy was annealed by the learned potential PET-MAD. The amorphous ones were 4 from NEP89 and 2 from the NEP fitted to PBEsol. VASP, in r²SCAN+rVV10 without spin, then relaxed each glass's atoms at 0 K. Springs hindered gas molecules from forming while it was hot, and O from bonding to C or H. The density is an input. So fast a quench leaves far more dangling bonds than a real film has, and the composition may really crystallise or unmix.", "cell": "Number 6 of 6. One cell's values scatter about the glass's.", "atoms_in_the_cell": {"C": 55, "H": 6, "O": 10, "Si": 32}, "structure": {"method": "A learned potential's quench, last relaxed in r²SCAN+rVV10 by our DFT code.", "cubic_cell_side_angstrom": 10.257, "positions_angstrom": {"C": [[3.96, 2.64, 9.55], [6.56, 7.04, 9.51], [2.6, 2.42, 9.45], [4.54, 2.73, 0.65], [9.62, 9.39, 3.75], [6.59, 2.89, 3.04], [4.19, 2.03, 4.76], [2.05, 9.79, 2.55], [7.51, 6.4, 8.75], [9.31, 0.19, 2.73], [4.51, 9.85, 1.92], [8.29, 8.78, 10.0], [7.78, 0.07, 2.55], [1.11, 4.53, 0.31], [0.64, 1.91, 1.43], [9.54, 6.13, 6.14], [6.61, 7.36, 5.52], [4.12, 8.71, 9.06], [3.03, 2.79, 5.17], [4.57, 10.23, 7.14], [0.97, 9.45, 10.03], [8.55, 8.52, 3.96], [0.2, 0.17, 6.99], [9.47, 3.43, 3.35], [8.83, 8.38, 8.61], [3.15, 5.14, 7.69], [1.1, 6.93, 9.23], [4.96, 9.78, 8.36], [8.44, 5.72, 2.12], [0.72, 7.4, 1.52], [0.53, 2.93, 8.04], [1.3, 1.09, 4.44], [1.76, 2.14, 5.5], [1.45, 8.13, 4.97], [5.95, 0.19, 9.22], [2.52, 0.36, 3.78], [9.5, 4.62, 5.67], [6.98, 8.07, 0.23], [3.21, 9.52, 1.68], [7.45, 8.82, 3.08], [1.31, 7.69, 7.9], [1.29, 7.9, 0.19], [9.98, 6.2, 9.28], [2.08, 5.14, 6.49], [4.91, 0.44, 3.04], [8.86, 6.89, 8.68], [9.35, 4.57, 4.16], [7.11, 0.59, 1.25], [4.06, 6.46, 7.48], [3.63, 3.03, 1.62], [1.81, 2.2, 8.35], [8.75, 5.74, 3.62], [3.23, 9.74, 6.66], [4.88, 5.01, 4.95], [3.88, 0.99, 3.77]], "H": [[9.99, 2.27, 0.9], [3.92, 3.18, 2.65], [5.69, 1.26, 9.25], [8.12, 8.69, 7.83], [6.71, 8.25, 6.15], [9.08, 8.67, 0.48]], "O": [[6.56, 0.82, 5.25], [5.77, 4.46, 8.76], [8.54, 3.96, 8.9], [8.37, 2.2, 6.58], [5.82, 6.84, 2.67], [8.82, 1.18, 9.02], [5.36, 2.64, 7.11], [7.55, 3.31, 0.76], [4.32, 8.32, 4.35], [3.74, 6.11, 10.2]], "Si": [[8.39, 6.93, 4.97], [3.06, 8.13, 7.63], [10.11, 5.9, 1.05], [4.51, 3.64, 8.11], [5.31, 6.22, 6.1], [6.29, 2.36, 1.3], [10.12, 4.31, 9.14], [0.26, 9.15, 8.34], [3.16, 4.54, 5.11], [3.02, 9.13, 4.92], [2.34, 5.55, 9.5], [6.59, 1.07, 3.59], [7.27, 4.7, 8.15], [5.85, 7.95, 3.9], [0.99, 8.25, 3.1], [5.87, 3.57, 4.55], [5.25, 1.34, 6.12], [1.0, 6.76, 6.29], [8.03, 3.86, 2.25], [4.75, 6.92, 9.18], [9.49, 1.64, 7.61], [0.01, 1.83, 3.18], [0.82, 3.69, 6.31], [7.25, 7.19, 1.88], [5.82, 9.64, 0.65], [7.75, 0.28, 9.8], [0.57, 0.11, 1.36], [2.77, 9.0, 0.03], [1.94, 0.92, 6.98], [0.4, 9.81, 5.22], [1.93, 3.01, 0.88], [7.82, 3.7, 6.09]]}}, "density": {"method": "It's an input.", "g_per_cm3": 2.66}, "pressure": {"method": "The static pressure at that density, in r²SCAN+rVV10 by our DFT code.", "known_error": "It was within 1.5 GPa of VASP's in 19 films. It depends on the quench, and isn't a prediction of a deposited film's stress.", "gpa": 1.5}, "thermal_conductivity": {"method": "Calculated by the harmonic theory of Allen and Feldman, in r²SCAN+rVV10 without spin, by our plane-wave PAW DFT code. That relaxed the cell's atoms again at its volume, to 0.003 eV/Å, and found its force constants by perturbation theory, at 500 eV and the k-point (¼, ¼, ¼). They were interpolated to 4×4×4 wavevectors. The long-ranged forces of the Born charges are left out in this cell, where the filled and empty levels at that k-point, which may be a defect's, lie within 0.5 eV, and the levels there are smeared by 0.05 eV. A mode's diffusivity sums its couplings to the others by the heat flux, and we gave that sum's delta function a Gaussian's standard deviation of 2 meV, which is four spacings of the lower half of the modes. The modes have Bose–Einstein statistics, and the structure is frozen at every temperature. Anharmonicity, the long free paths of sound waves, any electrons' heat and a film's interfaces are left out.", "known_error": "It failed its check, and can read far too low. For 17 films of silicon nitride, silicon and carbon at room temperature, it gave a median 0.7 of the measured value, and 0.4 to 1.0 for eight in ten. It told them apart no better than one constant does. Hydrogenated silicon came out at a third of the measured value, and a bulk diamond-like carbon at under a tenth. Three carbon films read 0.8 to 1.5 at room temperature, and 0.4 to 0.9 at 100 K.", "cautions": ["Some of these results are doubtful; see the notes after them."], "at_300_k_w_per_m_k": 1.06, "along_x_y_and_z_at_300_k_w_per_m_k": [1.15, 0.993, 1.04], "by_temperature_w_per_m_k": {"100 K": 0.414, "150 K": 0.66, "200 K": 0.841, "250 K": 0.969, "300 K": 1.06, "400 K": 1.18, "500 K": 1.24, "600 K": 1.28}, "notes_on_the_results": {"cautions": ["In this cell, halving or doubling the Gaussian changes the value at 100 K by 15%."]}}, "run_times": ["r²SCAN+rVV10 relaxation, perturbation theory and Allen–Feldman sums in our DFT code (103 atoms): 445 s on 16 vCPUs (AMD EPYC)."]}